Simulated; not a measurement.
{"formula": "Nb3Sn", "space_group": "Pm-3n", "property": "a first look at the mean thermal expansion and, from orthorhombic up, each axis's", "method": {"name": "quasi-harmonic phonons in a learned potential, starting from the crystal as relaxed in r²SCAN", "program": "the learned potential PET-OMat", "settings": {"potential": "PET-OMat"}, "run_in": "PET-OMat", "by_quantity": ["bulk modulus: PET-OMat, Reuss's bound at 300 K, on a structure that the potential relaxed and DFT didn't", "Grüneisen parameter, linear thermal expansion: PET-OMat, quasi-harmonic to first order, on a structure that the potential relaxed and DFT didn't, at 300 K", "heat capacity: PET-OMat, quasi-harmonic to first order, at constant pressure, on a structure that the potential relaxed and DFT didn't, at 300 K", "mean linear thermal expansion: PET-OMat, quasi-harmonic to first order, on a structure that the potential relaxed and DFT didn't"], "in_general": "The potential, not DFT, relaxes the crystal, whose phonons are calculated with it pulled and pushed. Grüneisen's relation gives the expansion, at the volume of 0 K. A potential's phonons can change erratically with strain. Which axis expands most is often wrong. The potential gives the forces and stresses. Our own scripts relax the crystal and take its compliance and force constants by finite differences, phonopy interpolates those, and the scripts sum over the modes.", "caveats": ["This first-order formula was chosen here over the full quasi-harmonic one because it matched measured expansions better, and this crystal may have been among those compared."]}, "notes": ["Thermal expansion, quasi-harmonic to first order, in the learned potential PET-OMat, which learned PBE. The potential itself relaxed the crystal, to 18.93 Å³ per atom, and every value here is for that structure, which DFT didn't relax. The phonons are on a dense mesh, with the crystal pulled and pushed a little. It leaves out electrons, spins, defects, melting and other changes of phase, and any anharmonicity beyond the modes' shift with strain. PET-OMat takes no spins as input, and learned mostly from parallel ones."], "structure": {"cell": {"a": 5.304}, "sites": [["Nb", "6c", 0.25, 0, 0.5], ["Sn", "2a", 0, 0, 0]], "relaxed_in": "r²SCAN", "starting_structure": "a measured one from the Crystallography Open Database"}, "values": {"mean_linear_thermal_expansion_at_300_K_by_a_learned_potential_in_10⁻⁶/K": 12.5, "mean_linear_thermal_expansion_from_300_to_1000_K_by_a_learned_potential_in_10⁻⁶/K": 12.7, "mean_Grüneisen_parameter_at_300_K_by_a_learned_potential": 2.58, "thermal_pressure_coefficient_at_300_K_by_a_learned_potential_in_MPa/K": 5.41, "Reuss_bulk_modulus_at_300_K_by_a_learned_potential_in_GPa": "140.7 (and 146.3 at 0 K without vibrations)", "heat_capacity_at_constant_pressure_at_300_K_by_a_learned_potential_in_J/(K·mol_of_atoms)": 24.7, "thermal_expansion_along_a_at_300_K_by_a_learned_potential_in_10⁻⁶/K": 12.5, "thermal_expansion_along_b_at_300_K_by_a_learned_potential_in_10⁻⁶/K": 12.5, "thermal_expansion_along_c_at_300_K_by_a_learned_potential_in_10⁻⁶/K": 12.5}, "notes_on_the_results": {"notes": ["At 300 K the mean linear coefficient is 12.5 × 10⁻⁶/K. The mean coefficient is 9.9 at 100 K, 12.0 at 200 K, 12.6 at 400 K, 12.7 at 500 K, 12.8 at 700 K, 12.8 at 1000 K and 12.8 at 1300 K, and averages 12.7 from 300 to 1000 K. The modes and the stiffness are kept as at 0 K, so a real crystal's coefficient usually rises further when hot.", "At 300 K the coefficient is the mean Grüneisen parameter, 2.58, times the heat capacity, 2.10 J/(K cm³), over three times the bulk modulus, 144.8 GPa by Reuss's bound, all at the volume that zero-point motion gives at 0 K. The first two multiply to the thermal pressure coefficient, by which the pressure rises at fixed volume: 5.41 MPa/K.", "The lowest third of the modes, at 84 cm⁻¹ on average and with 74% of their kinetic energy on Nb, have a Grüneisen parameter of 3.47, and add 5.7 × 10⁻⁶/K to the mean coefficient. For the middle third (137 cm⁻¹, 92% on Nb) those are 2.04 and 3.3, and for the highest (180 cm⁻¹, 60% on Nb) 2.19 and 3.4.", "Zero-point motion changes the static crystal's volume by +0.33%, and warming to 300 K by a further +0.87%. That takes the bulk modulus from the static crystal's 146.3 GPa to 140.7. The heat capacity at 300 K is 24.0 J/(K·mol of atoms) at constant volume, and 24.7 at constant pressure."]}, "run_times": {"this_calculation": ["The learned potential PET-OMat, relaxation (8 atoms): 9 s on 4 vCPUs (Intel Xeon).", "The learned potential PET-OMat, relaxation, and quasi-harmonic phonons in supercells (8-atom unit cell): 48 s on 4 vCPUs (Intel Xeon).", "Together these used 3.8 vCPU-minutes."]}}